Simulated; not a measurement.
{"property": "binding of a point defect to a dislocation", "host": "BP", "host_structure": "zinc-blende", "dislocation": "30° Shockley partial", "burgers_vector": "1/6⟨112⟩, 1.85 Å long", "line": "⟨110⟩", "glide_plane": "{111}", "core": "P core", "form": "glide set, with its core atoms paired along the line", "defect": "N in place of P", "series": ["Substitutes for P, and its vacancy, at the 30° Shockley partial (P core) in BP, by defect", "N in place of P at the dislocations of BP, by dislocation"], "definition": "The defect's energy in the perfect crystal less that at its best place found at the core, each over the same cell without it, so that a positive value means attraction. The defect is defined by the atoms added and removed, and may take any shape. The main value has the Fermi level at the middle of each method's own gap, and on each side the charge that HSE06 makes stable there, among those found. The cores' own bands keep their filling.", "cell": "A periodic cell of 576 atoms, 12.8 Å long along the line, has two straight dislocations of opposite sign, joined by a ribbon of intrinsic stacking fault. Each lies 15 Å from the nearest other, and the cell was strained to cancel its mean stress, except along the line. The two cores are chemically unlike, and can carry opposite charges, which shifts each one's electrostatic potential. One dislocation takes the defect.", "method": "Plane-wave PAW DFT in our DFT code, at 0 K, with no vibrations or spin–orbit coupling. Every run has a cutoff of 330 eV (the middle of its fade, and below the program's default for many elements) and Gaussian smearing of 0.01 eV. r²SCAN relaxed the structures, at its own lattice. The values in HSE06 and a dielectric-dependent r²SCAN hybrid (11.4% exact exchange, which is 1/ε∞ in r²SCAN) are single points on those. Each supercell's energy follows our DFT code's search for lower electronic states, magnetic ones included. The reference is a perfect supercell of 576 atoms with the same length along the line. Forces are under 0.02 eV/Å, at the k-point (¼, ¼, ¼). Charged cells have Kumagai and Oba's correction, with r²SCAN's static permittivity (a mean of 8.8), and the two cells are aligned by the potential at the atoms farthest from the cores. A charge counts only where our own test finds its carriers bound to the defect, and not spread through the cell or along a core. A carrier that only a hybrid's own relaxation would trap is missed.", "search": "At the core the learned potential PET-MAD made 62 relaxations, from unlike sites and from random leaps. At each charge of the main search another learned potential relaxed 41 starts. DFT relaxed 18 structures: the lowest of those and some sites picked for their strain or bonding, and at other charges its own lowest and some with a bond opened. The perfect crystal was searched likewise, with 4 in DFT.", "known_errors": "This kind of calculation missed its small check against measurements. In Si, r²SCAN binds neutral O 44% and neutral B 90% more strongly than measured, and neutral Au 53% more weakly, though measurements average over sites. A weaker check of sites, mostly against images of nitride alloys, passed with 9 of 10: in eight cases in GaN, AlN and diamond (four from one experiment) r²SCAN puts the solute on the observed side of the core, as its size alone would, and in GaN it picks the dislocation that gathers more Al, but not the one that gathers more Mg. Binding energies in other hosts, and the charge levels, are unchecked. In 15 repeats, a cell with 1.8 times the atoms changed r²SCAN's binding by 0.025 eV (3%) on average, and by up to 0.08 eV (20%) for a charged dopant in GaAs. In 5, a longer line changed it by 0.016 eV (1%) on average. In 29 random cases, two searches from different seeds, one twice as wide and neither with exchanges of atoms, gave main values within 0.05 eV in 25. For a vacancy and an interstitial in SiC they differed by 0.6 and 0.7 eV (19 and 66%). In 6 cases the energy at some charge differed by over 0.1 eV, so the other charges and the levels are less sure. On 67 bindings in 14 semiconductors, r²SCAN in VASP differed by 0.024 eV (2%) on average, and at most by 0.18 eV (43%), for Cu in InP. That leaves out five in which VASP ended in another spin state, and those in which it gave no value. In 58 tests of r²SCAN, PBEsol and RPBE on small cells, these settings gave forces within 0.5% of those at 600 eV with the default cores.", "doubts": ["A charged defect's binding here includes the electrostatic potential of a charged line, which depends on the distance to the other core, and in a real crystal on its screening."], "charge": {"at_the_core": -1, "in_the_perfect_crystal": 0}, "binding_energy_eV": {"r²SCAN": 1.12, "HSE06": 0.91, "dielectric-dependent r²SCAN hybrid": 1.09}, "agreement": "All find attraction. They span 0.21 eV, or 20% of their mean size.", "by_charge": {"+2": {"r²SCAN at the core": "leaves holes in a band", "r²SCAN in the perfect crystal": "leaves holes in a band"}, "0": {"r²SCAN at the core": "4 B at 1.64–1.70 Å, 0.0 μB", "r²SCAN in the perfect crystal": "4 B at 1.70–1.71 Å, 0.0 μB", "binding_eV": {"r²SCAN": 0.73, "HSE06": 0.76}}, "−1": {"r²SCAN at the core": "3 B at 1.54–1.56 Å, 1.0 μB", "r²SCAN in the perfect crystal": "not calculated"}, "−2": {"r²SCAN at the core": "3 B at 1.54–1.55 Å, 0.0 μB", "r²SCAN in the perfect crystal": "leaves electrons in a band"}}, "charge_levels": {"about": "Transitions between the charges that count, in eV above the perfect crystal's valence edge, so with no shallow, hydrogen-like ones. HSE06 has only the charges that r²SCAN makes stable in or near its gap, at the core or in the crystal. The core's are given only within the window in which the clean core stays neutral, as judged by the clean array's bands and by opening a bond to trap two carriers.", "r²SCAN": {"crystal's_gap": 1.42, "in_the_perfect_crystal": "none found", "window": [0.15, 1.15], "at_the_core": {"0/−1": 0.32, "−1/−2": 0.81}, "binding_eV_with_the_Fermi_level_at_the_window's_ends": [0.73, 1.9]}, "HSE06": {"crystal's_gap": 1.96, "in_the_perfect_crystal": "none found", "window": [0.16, 1.68], "at_the_core": {"0/−1": 0.83, "−1/−2": 1.09}, "binding_eV_with_the_Fermi_level_at_the_window's_ends": [0.76, 2.2]}}, "by_place": {"about": "r²SCAN's binding at each unlike place that it relaxed, with the charge 0 there and in the perfect crystal.", "columns": ["x from the core's middle (Å)", "y", "the clean site's volume (% over the crystal's)", "nearest atoms", "binding (eV)"], "rows": [[0.9, -3.5, -5.1, "4 B at 1.64–1.70 Å", 0.73], [-0.1, -0.9, 10.0, "3 B at 1.55–1.56 Å", 0.66], [-0.1, -0.9, 9.4, "3 B at 1.55–1.56 Å", 0.64], [-1.9, -3.4, -3.4, "4 B at 1.64–1.76 Å", 0.49], [-8.9, 7.2, 0.0, "4 B at 1.70–1.72 Å", 0.0, "between the dislocations"]]}, "structures_in_r²SCAN": {"about": "Of the main states. Atoms are given in Å from the guest, with z along the line, and at the core y normal to {111}. The crystal's nearest neighbours are 1.96 Å apart. A Löwdin charge depends on its basis, and suits only a comparison of the two places.", "clean_core": {"period_ang": 6.42, "in_6.42_ang_of_line": {"rings_of_3_4_5_or_7_atoms": {"5": 3}, "atoms_without_their_four_usual_neighbours": {"P bonded to 3 B and 1 P": 2}}, "shortest_and_longest_bonds_ang": {"B–P": [1.9, 2.08], "P–P": [2.35, 2.35]}, "least_and_greatest_bond_angle_deg": [92, 123]}, "at_the_core": {"ang_from_the_core's_middle": 0.9, "side": "the extra half-plane's (compressed)", "clean_site's_Voronoi_volume_percent_over_the_crystal's": 10.0, "clean_site's_neighbours": {"B": 3, "P": 1}, "electron's_potential_energy_at_the_clean_site_over_the_far_atoms'_eV": -0.72, "nearest_atoms": "3 B at 1.54–1.56 Å", "ang_off_its_site": 0.42, "host_atoms_that_moved_over_0.3_bonds": 0, "Lowdin_charge_e": -0.4, "moment_added_to_the_cell_muB": 1.0, "guest's_Hirshfeld_moment_muB": 0.07, "charge_correction_eV": 0.1, "atoms": ["N 0.00 0.00 0.00", "B -1.34 0.71 0.27", "B 1.36 0.69 -0.25", "B -0.01 -1.56 0.00", "P 2.53 0.18 1.34", "P -2.56 0.18 -1.29", "P 0.88 -2.40 1.57", "P -1.80 -2.41 0.12", "P 0.89 -2.42 -1.62", "P 1.41 2.72 -0.59", "P -1.37 2.75 0.62", "P -2.53 0.19 1.87", "P 2.55 0.19 -1.85", "P -0.01 0.03 -3.31", "B -1.65 0.87 -2.87", "B 1.63 0.83 2.97"]}, "in_the_perfect_crystal": {"nearest_atoms": "4 B at 1.70–1.71 Å", "ang_off_its_site": 0.0, "host_atoms_that_moved_over_0.3_bonds": 0, "Lowdin_charge_e": -0.29, "moment_added_to_the_cell_muB": 0.0, "relaxation_volume_from_the_cell's_pressure_ang3": -12.7, "atoms": ["N 0.00 0.00 0.00", "B 0.00 -1.70 0.00", "B 1.61 0.57 0.00", "B -0.80 0.57 -1.40", "B -0.80 0.57 1.40", "P 0.91 -2.56 1.58", "P 0.91 -2.56 -1.58", "P 2.71 -0.01 1.58", "P 2.71 -0.01 -1.58", "P 1.80 2.58 0.00", "P -1.83 -2.56 0.00", "P -0.90 2.57 -1.56", "P -2.73 -0.01 -1.56", "P -0.90 2.57 1.56", "P -2.73 -0.01 1.56", "P 0.01 -0.01 3.15", "P 0.01 -0.01 -3.15"]}}, "run_times": ["r²SCAN relaxation of the host alone in the dipole's cell, with a search for lower electronic states, in our DFT code (576 atoms): 23 s on one H100.", "a search of a defect's sites and shapes, with the learned potential PET-MAD, 2 runs (576 atoms): 224 to 382 s each on 16 vCPUs (AMD EPYC).", "r²SCAN relaxation of the defect in the dipole's cell, with a search for lower electronic states, in our DFT code, 18 runs (576 atoms): 19 to 47 s each on one H100.", "relaxations with a learned potential, and not DFT, 7 runs (576 atoms): 2 to 11 s each on one shared H100.", "r²SCAN relaxation of the host after the guest has left, in the dipole's cell, with a search for lower electronic states, in our DFT code (576 atoms): 22 s on one H100.", "HSE06 single point of the defect in the dipole's cell, with a search for lower electronic states, in our DFT code, 3 runs (576 atoms): 33 to 41 s each on one H100.", "HSE06 single point of the host alone in the dipole's cell, with a search for lower electronic states, in our DFT code (576 atoms): 33 s on one H100.", "r²SCAN relaxation of carriers that the clean core traps, in the dipole's cell, with a search for lower electronic states, in our DFT code, 2 runs (576 atoms): 20 to 26 s each on one H100.", "HSE06 single point of carriers that the clean core traps, in the dipole's cell, with a search for lower electronic states, in our DFT code (576 atoms): 36 s on one H100.", "dielectric-dependent r²SCAN hybrid single point of the defect in the dipole's cell, with a search for lower electronic states, in our DFT code (576 atoms): 44 s on one H100.", "dielectric-dependent r²SCAN hybrid single point of the host alone in the dipole's cell, with a search for lower electronic states, in our DFT code (576 atoms): 44 s on one H100.", "r²SCAN relaxation of the host alone in the perfect supercell, with a search for lower electronic states, in our DFT code (576 atoms): 20 s on one H100.", "r²SCAN relaxation of the defect in the perfect supercell, with a search for lower electronic states, in our DFT code, 4 runs (576 atoms): 21 to 24 s each on one H100.", "HSE06 single point of the defect in the perfect supercell, with a search for lower electronic states, in our DFT code (576 atoms): 33 s on one H100.", "HSE06 single point of the host alone in the perfect supercell, with a search for lower electronic states, in our DFT code (576 atoms): 32 s on one H100.", "dielectric-dependent r²SCAN hybrid single point of the defect in the perfect supercell, with a search for lower electronic states, in our DFT code (576 atoms): 43 s on one H100.", "dielectric-dependent r²SCAN hybrid single point of the host alone in the perfect supercell, with a search for lower electronic states, in our DFT code (576 atoms): 41 s on one H100."]}